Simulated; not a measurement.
{"formula": "RbCaTiCl6", "space_group": "C2/c", "property": "refractive index and optical absorption", "method": {"name": "r²SCAN+U+rVV10 by independent particles, moved to HSE06's gap, without excitons, local fields, phonons or spin–orbit coupling", "program": "dft", "known_error": "We have no test on magnets, and in our tests on 54 other crystals with direct gaps over 1.2 eV, it missed the refractive index measured below the gap by 3% on average."}, "notes": ["In a magnet one shift for all transitions is crude, and those within an ion's own shell, which colour many such crystals, are missing.", "The onsets share the error of HSE06's gap. In our tests on 44 magnetic insulators of 3d metals, HSE06 missed the measured gap, mostly an edge of absorption, by 0.7 eV on average, and was usually too wide.", "Coordinates of k are in the reciprocal axes of the conventional cell.", "The remaining notes are on the crystal's structure and ground state.", "In our tests on five chlorides and bromides, the gap in r²SCAN with a U was up to 1.5 eV too narrow.", "r²SCAN+U+rVV10 can choose the wrong magnetic order, or give one to a crystal that really has none.", "A U can give moments to a compound with one d electron that really has none, as it does the metal SrVO₃, and VO₂, whose ions really pair.", "With a U, an order of the d orbitals can distort a crystal far more than it really does."], "caution": "Some of these results are doubtful; see the notes after them.", "values": {"refractive_index_at_long_wavelengths": 1.66, "electronic_permittivity": 2.77, "refractive_index_at_589_nm": 1.69, "refractive_index_at_589_nm_by_polarisation": {"at 24° from c": 1.68, "at 24° from a": 1.7, "along b": 1.71}, "birefringence_at_long_wavelengths": 0.024, "birefringence_at_589_nm": 0.028, "abbe_number": 30, "onset_of_direct_absorption_at_1_per_μm_eV": 2.94, "onset_above_band_gap_eV": 0.13, "onset_of_direct_absorption_at_10_per_μm_eV": 4.84, "direct_absorption_at_589_nm_per_μm": 0, "efficiency_of_an_ideal_solar_cell_0.5_μm_thick_by_direct_absorption_percent": 1.1}, "structure": {"cell": {"a": 6.797, "b": 11.648, "c": 13.905, "beta": 90.41}, "sites": [["Rb", "4a", 0, 0, 0], ["Ca", "4e", 0, 0.3322, 0.25], ["Ti", "4e", 0, 0.6679, 0.25], ["Cl", "8f", 0.1314, 0.4848, 0.8532], ["Cl", "8f", 0.1636, 0.1938, 0.854], ["Cl", "8f", 0.2074, 0.176, 0.3532]], "relaxed_in": "r²SCAN+U+rVV10 (U = 1.4 eV on Ti)", "starting_structure": "a calculated one from the Alexandria database"}, "ground_state": {"method": "r²SCAN+U+rVV10", "program": "dft", "energy_above_hull_meV_per_atom": 32, "magnetic_order": "ferromagnetic", "kind_of_order_is_decided_in_this_method": false}, "notes_on_the_results": {"notes": ["Every transition is moved up by 1.01 eV, which makes the least direct gap 2.81 eV, as in HSE06. That is also its band gap.", "The transition across r²SCAN+U+rVV10's least direct gap, at the zone-boundary point k = (0, 1, 0), is forbidden or nearly so: its Kane energy 2|p|²/m is under 0.01 eV. The first transition at that point whose mean Kane energy is 1 eV or more lies 2.33 eV higher.", "Some polarisation reaches 1 per μm at 2.91 eV, but from 3.00 to 4.02 eV none does, and only at 4.76 eV do they all. The first polarisation lies along b and the last at 18° from a, 90° apart. In between, the strongest absorption falls back to 0.00 per μm, at 3.22 eV.", "Up to 10 eV, the mean ε₂, smoothed by 0.1 eV, has peaks of 1.4 at 5.5 eV, 1.3 at 6.1 eV, 2.2 at 7.0 eV and 3.2 at 8.5 eV.", "Sunlight (AM1.5G) offers 3.0 mA/cm² above the band gap of 2.81 eV, of which a film 500 nm thick on a mirror, with no reflection at its front, absorbs 0.5. With only the radiative loss of a perfect absorber with that gap, a film's efficiency would be 1.1%.", "A weaker band lies below the main absorption, and the onset at 1 per μm may be either's.", "The remaining notes are on the crystal's structure and ground state.", "The crystal's relaxation began in space group P-31c with 18 atoms in the primitive cell, and didn't keep that symmetry.", "The magnetic order is undecided, since the lowest states are too close to rank with confidence."]}, "run_times": {"this_property": ["HSE06 single point with band energies (18 atoms, 18 k-points, bands at 4 k-points, spin-polarised): 70 s on 16 vCPUs (Intel Xeon).", "r²SCAN+U+rVV10 single point with independent-particle optics (18 atoms, 75 k-points, 190 bands, k·p interpolation between the k-points, spin-polarised): 1.9 min on 16 vCPUs (Intel Xeon).", "r²SCAN+U+rVV10 single point with independent-particle optics (18 atoms, 75 k-points, 1 k-point for the optics, 55 empty bands, spin-polarised): 2.1 min on 16 vCPUs (Intel Xeon).", "Together these used 83 vCPU-minutes."]}}